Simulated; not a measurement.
{"formula": "WMoS4", "space_group": "Amm2", "property": "point defect", "of": {"defect": "Ni on W's site"}, "method": {"name": "r²SCAN+rVV10 supercell at one k-point, searched from several starting structures in PBEsol, corrected for its size, and set against HSE06's band edges", "program": "VASP 6.6.1, with our DFT code for the band edges and the permittivity, and pydefect 0.10.1 for the correction", "known_error": "Twenty-nine levels of Ti to Cu, nearly all in tetrahedral semiconductors, were 0.2 eV from measured ones on average, but both in gaps of over 3.5 eV were 0.8 too high; formation energies were 0.5 eV off for Schottky and Frenkel pairs, nearly all in halides, and a like calculation of neutral oxygen vacancies was 0.8 eV off."}, "notes": ["Charges from +2 to −4 were calculated, in a supercell of 54 atoms whose images lie 9.5 Å apart. There, at one mean-value k-point, away from Γ, VASP relaxed 35 defect structures with PBEsol, and then, with r²SCAN+rVV10, the best at each charge that the defect held. A relaxation stops, often at its first step in the second functional, once it is predicted to gain under 4 meV more in the first or 8 meV in the second, and that gain is counted. One that runs out of steps may have up to 50 meV left. The size correction (after Kumagai and Oba) uses a static permittivity of 5.3 to 14.0 by axis.", "The remaining notes are on the crystal's structure and ground state.", "The gap in r²SCAN+rVV10 is typically 20 to 30% too narrow, by our tests."], "caution": "Some of these results are doubtful; see the notes after them.", "structure": {"cell": {"a": 3.179, "b": 12.642, "c": 5.488}, "sites": [["W", "2a", 0, 0, 0], ["Mo", "2b", 0.5, 0, 0.4978], ["S", "4d", 0, 0.1233, 0.3319], ["S", "4e", 0.5, 0.1231, 0.8329]], "relaxed_in": "r²SCAN+rVV10", "starting_structure": "a calculated one from the Open Quantum Materials Database"}, "values": {"host_band_gap_eV": 1.53, "stable_charges": [1, 0, -1, -2], "transition_levels": [{"charges": "+1/0", "above_valence_band_eV": 0.1, "below_conduction_band_eV": 1.43}, {"charges": "0/-1", "above_valence_band_eV": 0.57, "below_conduction_band_eV": 0.96}, {"charges": "-1/-2", "above_valence_band_eV": 1.11, "below_conduction_band_eV": 0.42}], "formation_energy_with_fermi_level_at_valence_band_top_eV": {"+2": 3.34, "+1": 2.92, "0": 3.02, "-1": 3.59, "-2": 4.7, "-3": 6.3, "-4": 8.44}, "formation_energy_with_fermi_level_in_mid_gap_eV": 2.83, "growth_for_these_energies": {"favours_the_defect": "most", "chemical_potentials_from_elements_at_0_K_eV": {"Ni": -0.78, "W": -2.15}, "in_equilibrium_with": ["solid MoS₂ from the Materials Project", "solid NiS₂ from the Materials Project"]}, "unpaired_electrons": {"+1": 1, "0": 2, "-1": 1, "-2": 0}, "capture_of_a_carrier": {"charge_before": 0, "captures": "electron", "zero_phonon_line_eV": 0.96, "relaxation_energy_eV": 0.04, "mean_phonon_energy_meV": null, "huang_rhys_factor": null, "classical_barrier_to_nonradiative_capture_eV": null, "emission_peak_if_radiative_eV": 0.92, "emission_width_at_300_K_eV": 0.11}}, "ground_state": {"method": "r²SCAN+rVV10", "program": "our DFT code", "energy_above_hull_meV_per_atom": 3, "magnetic_order": "none"}, "notes_on_the_results": {"notes": ["Aligned by the mean electrostatic potential, HSE06's valence-band top lies 0.26 eV below r²SCAN+rVV10's, and its conduction-band bottom 0.14 eV above r²SCAN+rVV10's, whose gap is 1.13 eV with the supercell's settings. These values leave out spin–orbit coupling, which narrows the ground state's gap by 0.04 eV. Unless it is said below, a deep level stays put while those edges move, so its depth changes by that edge's shift.", "At a charge of −2, it has 5 S at 2.19 to 2.37 Å, where W had 6 S at 2.40 Å (of which 1 S is now 3.23 Å away), and lies 0.6 Å off the site. At a charge of −1, with one unpaired electron and 59% of the atoms' spin on two Mo, it has 5 S at 2.19 to 2.40 Å, where W had 6 S at 2.40 Å (of which 1 S is now 3.24 Å away), and lies 0.6 Å off the site. At a charge of 0, with two unpaired electrons and 78% of the atoms' spin on three Mo and one W, it has 5 S at 2.20 to 2.40 Å, where W had 6 S at 2.40 Å (of which 1 S is now 3.21 Å away), and lies 0.6 Å off the site. At a charge of +1, with one unpaired electron and 64% of the atoms' spin on two Mo, it has 5 S at 2.20 to 2.38 Å, where W had 6 S at 2.40 Å (of which 1 S is now 3.23 Å away), and lies 0.5 Å off the site.", "These energies put the crystal 3 meV per atom above its competing phases of other formulas, which is within the functional's error, so it is taken as level with them, which narrows the chemical potentials' range or fixes them.", "At a charge of 0 the defect can capture an electron from the conduction-band bottom, which frees 0.96 eV. The atoms then move, by 1.2 amu^½ Å in mass-weighted distance, and give 0.04 eV to phonons, so the emission peaks at 0.92 eV. They relax too little within the cell for the phonons' energy to be told from noise, but by a classical estimate the band is 0.11 eV wide at half its height at 300 K. As it came, that energy is 28 meV, for a Huang–Rhys factor of 1.5, which is only for information. The two states' parabolas cross 5.1 eV up, which is the classical barrier to capture without light. Any error in HSE06's gap passes into these energies. This isn't the light of a transition within Ni's own d or f shells, which wasn't calculated. With so little relaxation the barrier can't be told from noise either. In our tests in GaN, this method's emission peaks were 0.15 to 0.9 eV too low.", "Where Ni has a partly filled d or f shell, its levels are less sure, since r²SCAN misplaces such a shell. Not every starting structure settled in the search for a distortion that traps a hole at a charge of −2, so a lower state at a charge of −1 may have been missed.", "At a charge of +2, where it isn't stable, the last carriers may be the band's own, which only so small a cell holds near the defect. The size correction reaches 2.7 eV, so the energy at a charge of −3 and −4 is less sure. The level (+1/0) lies inside r²SCAN's own valence band, and would leave the gap if it moved with that edge to HSE06's. The level (+1/0) lies so near the valence-band top that the charge +1 may not be stable. Only the nearest neighbours are listed, so longer bonds may be left out.", "The remaining notes are on the crystal's structure and ground state.", "The crystal's relaxation moved far from the starting structure."]}, "run_times": {"this_property": ["Our DFT code, r²SCAN single point, 2 runs (6 atoms): 4 s (105 k-points) and 7 s (324 k-points) on 4 vCPUs (AMD EPYC).", "Our DFT code, r²SCAN single point with band energies, 4 runs (6 atoms): from 5 s (105 k-points, bands at 39 k-points) to 9 s (243 k-points, bands at 4 k-points) on 4 vCPUs (AMD EPYC), summing to 31 s.", "Our DFT code, HSE06 single point with band energies (6 atoms, 150 k-points, bands at 4 k-points): 50 s on 16 vCPUs (AMD EPYC).", "Our DFT code, r²SCAN DFPT Γ-point phonons, permittivity and Born charges with their ground state (6 atoms, 168 k-points, further k-points of its own for the field's response): 18 s on 16 vCPUs (AMD EPYC).", "pydefect, finite-size charge corrections, 46 runs: 2 to 3 s each on 4 vCPUs (AMD EPYC), summing to 1.7 min.", "Its runs, timed or not, include those on the perfect crystal, and any on an element, but not those behind its hull of competing phases."]}}